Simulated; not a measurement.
{"series": "A free film of a compound in the phase rutile (P4₂/mnm) with (101) faces, 6 layers of cations thick, in a 2×1 cell, at its crystal's own lattice, with 1 × (O replaced by 2 Cl) on each face of the cell", "what_changes": "the compound", "about": "These values are gathered from the members' own records, and the series may have further members that aren't given here. A pair of members is compared in the methods that have both. The methods disagree on it if two put it in opposite orders, each by more than any stated margin, and it's otherwise too close to tell if one is within that margin. Signs are counted likewise. A percentage is null where the mean size is within the margin. Agreement between methods doesn't show that they're right.", "quantities": [{"quantity": "the mean surface energy of its two faces, against free HCl and H2O at 0 K, in J/m²", "methods_and_checks": ["Single points, in VASP unless another code is named, on r²SCAN+rVV10 structures that the learned potential PET-MAD searched, at 0 K with static nuclei. One-shot HSE06 is HSE06's energy and levels on r²SCAN+rVV10's orbitals, without self-consistency. It hasn't been checked against measurements. A search with twice the effort, from another seed, found a lower form, by over 0.02 J/m², in 3 of 34 films with an ending or moved ions that keep their phase. The largest gain was 0.09 J/m², or 8% of their mean surface energy. The records give the forms so found, but a film with no such start may have missed as much."], "members": [{"member": "TiO2", "r²SCAN+rVV10": 0.937, "r²SCAN": 0.777, "PBEsol": 0.692, "LDA": 0.851, "one-shot HSE06": 0.683}, {"member": "GeO2", "note": "It was cut through a plane of cations, which left at least one face grooved or stepped, with its outer plane only partly filled. Its layers here are equal groups of cations in order of their heights as cut, and one may span two planes. It lies on another cut of the crystal than the one that breaks the fewest bonds, on which it ended higher or left its phase. Like films may lie on either cut, and a difference between them can be mainly due to that. The bare film that its change counts from lies on another cut of the crystal, so that change includes rearranging the film from one cut to the other.", "r²SCAN+rVV10": 1.408, "r²SCAN": 1.172, "PBEsol": 1.033, "LDA": 1.313, "one-shot HSE06": 0.958}], "agreement": {"margin": 0.02, "all methods": {"on_each_member's_sign": {"agree": 2, "disagree": 0}, "on_each_pair's_order": {"agree": 1, "disagree": 0}}, "r²SCAN against r²SCAN+rVV10": {"on_each_member's_sign": {"agree": 2, "disagree": 0}, "on_each_pair's_order": {"agree": 1, "disagree": 0}, "mean_difference": -0.198, "mean_absolute_difference_as_percent_of_the_mean_size": 16.9, "mean_absolute_difference_in_changes_between_members_as_percent_of_their_mean_size": 16.1}, "PBEsol against r²SCAN+rVV10": {"on_each_member's_sign": {"agree": 2, "disagree": 0}, "on_each_pair's_order": {"agree": 1, "disagree": 0}, "mean_difference": -0.31, "mean_absolute_difference_as_percent_of_the_mean_size": 26.4, "mean_absolute_difference_in_changes_between_members_as_percent_of_their_mean_size": 27.6}, "LDA against r²SCAN+rVV10": {"on_each_member's_sign": {"agree": 2, "disagree": 0}, "on_each_pair's_order": {"agree": 1, "disagree": 0}, "mean_difference": -0.0905, "mean_absolute_difference_as_percent_of_the_mean_size": 7.7, "mean_absolute_difference_in_changes_between_members_as_percent_of_their_mean_size": 1.9}, "one-shot HSE06 against r²SCAN+rVV10": {"on_each_member's_sign": {"agree": 2, "disagree": 0}, "on_each_pair's_order": {"agree": 1, "disagree": 0}, "mean_difference": -0.352, "mean_absolute_difference_as_percent_of_the_mean_size": 30.0, "mean_absolute_difference_in_changes_between_members_as_percent_of_their_mean_size": 41.6}}}, {"quantity": "the film's energy over the compound's usual crystal, against free HCl and H2O at 0 K, in meV per cation", "methods_and_checks": ["Single points, in VASP unless another code is named, on r²SCAN+rVV10 structures that the learned potential PET-MAD searched, at 0 K with static nuclei. One-shot HSE06 is HSE06's energy and levels on r²SCAN+rVV10's orbitals, without self-consistency. It hasn't been checked against measurements. A search with twice the effort, from another seed, found a lower form, by over 0.02 J/m², in 3 of 34 films with an ending or moved ions that keep their phase. The largest gain was 0.09 J/m², or 8% of their mean surface energy. The records give the forms so found, but a film with no such start may have missed as much."], "members": [{"member": "TiO2", "r²SCAN+rVV10": 243.5, "r²SCAN": 202.0, "PBEsol": 180.0, "LDA": 221.2, "one-shot HSE06": 177.6}, {"member": "GeO2", "note": "It was cut through a plane of cations, which left at least one face grooved or stepped, with its outer plane only partly filled. Its layers here are equal groups of cations in order of their heights as cut, and one may span two planes. It lies on another cut of the crystal than the one that breaks the fewest bonds, on which it ended higher or left its phase. Like films may lie on either cut, and a difference between them can be mainly due to that. The bare film that its change counts from lies on another cut of the crystal, so that change includes rearranging the film from one cut to the other.", "r²SCAN+rVV10": 339.3, "r²SCAN": 282.5, "PBEsol": 248.9, "LDA": 316.4, "one-shot HSE06": 230.7}], "agreement": {"margin": 3.0, "all methods": {"on_each_member's_sign": {"agree": 2, "disagree": 0}, "on_each_pair's_order": {"agree": 1, "disagree": 0}}, "r²SCAN against r²SCAN+rVV10": {"on_each_member's_sign": {"agree": 2, "disagree": 0}, "on_each_pair's_order": {"agree": 1, "disagree": 0}, "mean_difference": -49.2, "mean_absolute_difference_as_percent_of_the_mean_size": 16.9, "mean_absolute_difference_in_changes_between_members_as_percent_of_their_mean_size": 16.0}, "PBEsol against r²SCAN+rVV10": {"on_each_member's_sign": {"agree": 2, "disagree": 0}, "on_each_pair's_order": {"agree": 1, "disagree": 0}, "mean_difference": -77.0, "mean_absolute_difference_as_percent_of_the_mean_size": 26.4, "mean_absolute_difference_in_changes_between_members_as_percent_of_their_mean_size": 28.1}, "LDA against r²SCAN+rVV10": {"on_each_member's_sign": {"agree": 2, "disagree": 0}, "on_each_pair's_order": {"agree": 1, "disagree": 0}, "mean_difference": -22.6, "mean_absolute_difference_as_percent_of_the_mean_size": 7.8, "mean_absolute_difference_in_changes_between_members_as_percent_of_their_mean_size": 0.6}, "one-shot HSE06 against r²SCAN+rVV10": {"on_each_member's_sign": {"agree": 2, "disagree": 0}, "on_each_pair's_order": {"agree": 1, "disagree": 0}, "mean_difference": -87.3, "mean_absolute_difference_as_percent_of_the_mean_size": 29.9, "mean_absolute_difference_in_changes_between_members_as_percent_of_their_mean_size": 44.6}}}, {"quantity": "the film's gap, in eV", "methods_and_checks": ["Single points, in VASP unless another code is named, on r²SCAN+rVV10 structures that the learned potential PET-MAD searched, at 0 K with static nuclei. One-shot HSE06 is HSE06's energy and levels on r²SCAN+rVV10's orbitals, without self-consistency. The crystals' ionisation energies in HSE06, one-shot or self-consistent, against 9 from photoemission on oxides and GaN: 7% off on average (our mark is 10%), and 3 are too large in size; the changes between them are 71% off (mark 50%), and 24 of 27 go the right way. This missed our marks. A search with twice the effort, from another seed, found a lower form, by over 0.02 J/m², in 3 of 34 films with an ending or moved ions that keep their phase. The largest gain was 0.09 J/m², or 8% of their mean surface energy. The records give the forms so found, but a film with no such start may have missed as much. One-shot gaps are wider than self-consistent ones by 10% in TiO2, 32% in CeO2, and within 5% of them in our other compounds that had both."], "members": [{"member": "TiO2", "r²SCAN+rVV10": 2.37, "one-shot HSE06": 3.93}, {"member": "GeO2", "note": "It was cut through a plane of cations, which left at least one face grooved or stepped, with its outer plane only partly filled. Its layers here are equal groups of cations in order of their heights as cut, and one may span two planes. It lies on another cut of the crystal than the one that breaks the fewest bonds, on which it ended higher or left its phase. Like films may lie on either cut, and a difference between them can be mainly due to that. The bare film that its change counts from lies on another cut of the crystal, so that change includes rearranging the film from one cut to the other.", "r²SCAN+rVV10": 2.51, "one-shot HSE06": 3.71}], "agreement": {"margin": 0.05, "one-shot HSE06 against r²SCAN+rVV10": {"on_each_member's_sign": {"agree": 2, "disagree": 0}, "on_each_pair's_order": {"agree": 0, "disagree": 1}, "mean_difference": 1.38, "mean_absolute_difference_as_percent_of_the_mean_size": 56.6, "mean_absolute_difference_in_changes_between_members_as_percent_of_their_mean_size": 257.1}}}, {"quantity": "the crystal's ionisation energy through the film's faces, as their mean, in eV", "methods_and_checks": ["Single points, in VASP unless another code is named, on r²SCAN+rVV10 structures that the learned potential PET-MAD searched, at 0 K with static nuclei. One-shot HSE06 is HSE06's energy and levels on r²SCAN+rVV10's orbitals, without self-consistency. The crystals' ionisation energies in HSE06, one-shot or self-consistent, against 9 from photoemission on oxides and GaN: 7% off on average (our mark is 10%), and 3 are too large in size; the changes between them are 71% off (mark 50%), and 24 of 27 go the right way. This missed our marks. A search with twice the effort, from another seed, found a lower form, by over 0.02 J/m², in 3 of 34 films with an ending or moved ions that keep their phase. The largest gain was 0.09 J/m², or 8% of their mean surface energy. The records give the forms so found, but a film with no such start may have missed as much. One-shot gaps are wider than self-consistent ones by 10% in TiO2, 32% in CeO2, and within 5% of them in our other compounds that had both."], "members": [{"member": "TiO2", "r²SCAN+rVV10": 8.1, "one-shot HSE06": 8.79}, {"member": "GeO2", "note": "It was cut through a plane of cations, which left at least one face grooved or stepped, with its outer plane only partly filled. Its layers here are equal groups of cations in order of their heights as cut, and one may span two planes. It lies on another cut of the crystal than the one that breaks the fewest bonds, on which it ended higher or left its phase. Like films may lie on either cut, and a difference between them can be mainly due to that. The bare film that its change counts from lies on another cut of the crystal, so that change includes rearranging the film from one cut to the other.", "r²SCAN+rVV10": 7.48, "one-shot HSE06": 8.37}], "agreement": {"margin": 0.05, "one-shot HSE06 against r²SCAN+rVV10": {"on_each_member's_sign": {"agree": 2, "disagree": 0}, "on_each_pair's_order": {"agree": 1, "disagree": 0}, "mean_difference": 0.79, "mean_absolute_difference_as_percent_of_the_mean_size": 10.1, "mean_absolute_difference_in_changes_between_members_as_percent_of_their_mean_size": 32.3}}}, {"quantity": "the energy of the change from the bare film, against free HCl and H2O at 0 K, in eV for each (O replaced by 2 Cl)", "methods_and_checks": ["Single points, in VASP unless another code is named, on r²SCAN+rVV10 structures that the learned potential PET-MAD searched, at 0 K with static nuclei. One-shot HSE06 is HSE06's energy and levels on r²SCAN+rVV10's orbitals, without self-consistency. It hasn't been checked against measurements. A search with twice the effort, from another seed, found a lower form, by over 0.02 J/m², in 3 of 34 films with an ending or moved ions that keep their phase. The largest gain was 0.09 J/m², or 8% of their mean surface energy. The records give the forms so found, but a film with no such start may have missed as much."], "members": [{"member": "TiO2", "r²SCAN+rVV10": -1.641, "r²SCAN": -1.44, "PBEsol": -1.36, "LDA": -1.6, "one-shot HSE06": -1.312}, {"member": "GeO2", "note": "It was cut through a plane of cations, which left at least one face grooved or stepped, with its outer plane only partly filled. Its layers here are equal groups of cations in order of their heights as cut, and one may span two planes. It lies on another cut of the crystal than the one that breaks the fewest bonds, on which it ended higher or left its phase. Like films may lie on either cut, and a difference between them can be mainly due to that. The bare film that its change counts from lies on another cut of the crystal, so that change includes rearranging the film from one cut to the other.", "r²SCAN+rVV10": -1.897, "r²SCAN": -1.79, "PBEsol": -1.661, "LDA": -1.824, "one-shot HSE06": -1.863}], "agreement": {"margin": 0.03, "all methods": {"on_each_member's_sign": {"agree": 2, "disagree": 0}, "on_each_pair's_order": {"agree": 1, "disagree": 0}}, "r²SCAN against r²SCAN+rVV10": {"on_each_member's_sign": {"agree": 2, "disagree": 0}, "on_each_pair's_order": {"agree": 1, "disagree": 0}, "mean_difference": 0.154, "mean_absolute_difference_as_percent_of_the_mean_size": 8.7, "mean_absolute_difference_in_changes_between_members_as_percent_of_their_mean_size": 36.7}, "PBEsol against r²SCAN+rVV10": {"on_each_member's_sign": {"agree": 2, "disagree": 0}, "on_each_pair's_order": {"agree": 1, "disagree": 0}, "mean_difference": 0.258, "mean_absolute_difference_as_percent_of_the_mean_size": 14.6, "mean_absolute_difference_in_changes_between_members_as_percent_of_their_mean_size": 17.6}, "LDA against r²SCAN+rVV10": {"on_each_member's_sign": {"agree": 2, "disagree": 0}, "on_each_pair's_order": {"agree": 1, "disagree": 0}, "mean_difference": 0.057, "mean_absolute_difference_as_percent_of_the_mean_size": 3.2, "mean_absolute_difference_in_changes_between_members_as_percent_of_their_mean_size": 12.5}, "one-shot HSE06 against r²SCAN+rVV10": {"on_each_member's_sign": {"agree": 2, "disagree": 0}, "on_each_pair's_order": {"agree": 1, "disagree": 0}, "mean_difference": 0.181, "mean_absolute_difference_as_percent_of_the_mean_size": 10.3, "mean_absolute_difference_in_changes_between_members_as_percent_of_their_mean_size": 115.2}}}, {"quantity": "the mean surface stress, in N/m", "methods_and_checks": ["Single points, in VASP unless another code is named, on r²SCAN+rVV10 structures that the learned potential PET-MAD searched, at 0 K with static nuclei. One-shot HSE06 is HSE06's energy and levels on r²SCAN+rVV10's orbitals, without self-consistency. It hasn't been checked against measurements. A search with twice the effort, from another seed, found a lower form, by over 0.02 J/m², in 3 of 34 films with an ending or moved ions that keep their phase. The largest gain was 0.09 J/m², or 8% of their mean surface energy. The records give the forms so found, but a film with no such start may have missed as much."], "members": [{"member": "TiO2", "r²SCAN+rVV10": 0.04}, {"member": "GeO2", "note": "It was cut through a plane of cations, which left at least one face grooved or stepped, with its outer plane only partly filled. Its layers here are equal groups of cations in order of their heights as cut, and one may span two planes. It lies on another cut of the crystal than the one that breaks the fewest bonds, on which it ended higher or left its phase. Like films may lie on either cut, and a difference between them can be mainly due to that. The bare film that its change counts from lies on another cut of the crystal, so that change includes rearranging the film from one cut to the other.", "r²SCAN+rVV10": -1.77}]}]}